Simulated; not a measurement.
{"formula": "HgCr2S4", "space_group": "Fd-3m", "property": "Bader charges", "method": {"name": "r²SCAN, with Bader's analysis of the density", "program": "our DFT code", "known_error": "In our tests on over 100 crystals, our DFT code's and VASP's mean charges of an element differed by 0.01 e in the median, and by about 0.3 e at most, in perchlorates, where our DFT code's match a calculation with all the electrons."}, "notes": ["A Bader charge is not an oxidation state: in a salt it's usually smaller, and in an alloy it also counts how the atoms share the space.", "Our own script averages the atoms' charges, and gives any maximum of the density on a bond between two like atoms of a non-metal or metalloid to those atoms.", "The values leave out spin–orbit coupling.", "The remaining notes are on the crystal's structure and ground state.", "r²SCAN can choose the wrong magnetic order, or give one to a crystal that really has none."], "caution": "The crystal's structure or ground state is in some doubt; see the notes after the results.", "values": {"mean_charges_e": {"Hg": 0.61, "Cr": 1.42, "S": -0.87}, "mean_basin_volumes_Å3": {"Hg": 23.9, "Cr": 9.9, "S": 23.2}}, "structure": {"origin_choice": 2, "cell": {"a": 10.295}, "sites": [["Hg", "8a", 0.125, 0.125, 0.125], ["Cr", "16d", 0.5, 0.5, 0.5], ["S", "32e", 0.2658, 0.2658, 0.2658]], "relaxed_in": "r²SCAN", "starting_structure": "a calculated one from the Materials Project"}, "ground_state": {"method": "r²SCAN", "program": "our DFT code", "energy_above_hull_meV_per_atom": 0, "magnetic_order": "ferromagnetic"}, "notes_on_the_results": {"notes": ["The remaining notes are on the crystal's structure and ground state.", "The gap depends on the magnetic order: on the k-points of the final runs in r²SCAN, an order with opposed spins at +12.2 meV per Cr has a gap about 0.8 eV wider than the given order's.", "Without a U, the gap in r²SCAN of a compound with moments on an open d shell can be several times too narrow."]}, "run_times": {"this_property": ["Our DFT code, r²SCAN single point with Bader charges (14 atoms, 6×6×6 k-mesh, spin-polarised): 29 s on 4 vCPUs (AMD EPYC)."]}}